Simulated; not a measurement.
{"formula": "Sr2RuNbO6", "space_group": "I4/m", "property": "lattice thermal conductivity", "of": {"temperature_K": 300}, "method": {"name": "the phonons' Boltzmann equation with three-phonon, four-phonon and isotope scattering but none by electrons or spins, and wave-like tunnelling between branches, on forces from r²SCAN", "program": "The DFT code, phono3py 4.13 and FourPhonon 1.3, with our own scripts for the force constants", "known_error": "In our test on six metals, against the lattice's part in published calculations that have the electrons' scattering, three came within 15% and three were about 2 to 4 times too high, and four carbides and nitrides that we checked for their high values were 4 to 9 times too high."}, "notes": ["The crystal is taken as perfectly ordered, and any mixing of its elements on one kind of site, as in a solid solution, would usually lower the conductivity, and greatly if their masses differ widely.", "The conductivity is a mean over directions, for the perfect lattice as it is at 0 K, whether or not that survives to this temperature.", "The force constants were fitted to the forces in 126 randomly displaced supercells, without the long-range forces of Born charges, which need a gap.", "The forces are those of the ferromagnetic state that was calculated, at 0 K. Heat that the spins carry is left out, and so is their scattering of phonons. That scattering would lower the lattice's part, above all where the spins are disordered.", "In r²SCAN the crystal has no gap, or one of under 0.1 eV. Heat that electrons carry, which is most of a good metal's, is left out, and so is their scattering of phonons. In our test, InAs, InSb and black phosphorus, whose calculated gaps are under 0.1 eV, came within 13% of their measured conductivities. Cu, TiC and θ-TaN came within 15% of the lattice's part in published calculations that have that scattering, but W was 4 times as high. Al was about 2 to 3.5 times as high as published even without it. TiN, HfN, TaC and NbC, which were checked for their high values, were 4 to 9 times as high as published lattice parts.", "The strongest bonds set the cubic forces' share, which says little of a loosely held atom.", "The carriers' medians are weighted by the heat that each mode carries, and that of the free path needn't be the product of the other two. These medians follow whichever modes still carry the heat, so more scattering can raise them.", "Branches are counted from the lowest at each wavevector.", "The phonons' mesh has 810 wavevectors, and a listed mode's share of the heat is that of all its equivalent wavevectors together. The modes nearest Γ also stand for the longer waves that the mesh misses, so their shares, and those of the lowest frequencies, depend on the mesh.", "Tunnelling between branches is in the conductivity, and is left out of the shares of the heat and of the medians.", "An element's sites are numbered in the order in which the structure lists them.", "The heat capacity and the diffusivity too are the vibrations' alone.", "The supercells' electrons are smeared by 0.2 eV, which weakens any anomaly that comes from the Fermi surface.", "Wavevectors q are in the reciprocal axes of the conventional cell.", "The remaining notes are on the crystal's structure and ground state.", "Without a U, r²SCAN can turn an insulating oxide or halide with moments into a metal.", "r²SCAN can give a metal moments that are too large, or that the real one lacks, and can choose the wrong order."], "caution": "The crystal's structure or ground state is in some doubt; see the notes after the results.", "values": {"conductivity_W_per_m_K": 4.5, "conductivity_by_axis_W_per_m_K": {"a": 4.3, "b": 4.3, "c": 5.0}, "isotopically_pure_conductivity_W_per_m_K": 4.5, "conductivity_in_100_nm_grains_W_per_m_K": 3.9, "conductivity_by_axis_within_one_100_nm_grain_W_per_m_K": {"a": 3.6, "b": 3.6, "c": 4.3}, "frequency_below_which_heat_is_carried_in_100_nm_grains_cm-1": {"50%": 132, "90%": 315}, "percent_of_heat_by_the_lowest_three_branches_in_100_nm_grains": 41, "lattice_thermal_diffusivity_mm2_per_s": 1.7, "isochoric_heat_capacity_MJ_per_m3_K": 2.66, "heat_carriers": {"median_free_path_nm": 4.8, "median_speed_km_per_s": 3.1, "median_lifetime_ps": 1.9, "percent_of_heat_capacity_that_carries_half_the_heat": 4.5}, "frequency_below_which_heat_is_carried_cm-1": {"50%": 93, "90%": 302}, "percent_of_heat_by_frequency_cm-1": {"0 to 50": 19, "50 to 100": 33, "100 to 150": 9, "150 to 200": 16, "200 to 250": 7, "250 to 300": 6, "300 to 350": 4, "350 to 400": 3, "over 400": 3}, "percent_of_heat_by_branch": {"1": 16, "2": 23, "3": 9, "4": 6, "5": 2, "6": 1, "7 to 30": 43}, "modes_that_carry_the_most_heat": [{"branch": 2, "at": "q = (1/9, 0, 0)", "equivalent_wavevectors": 4, "frequency_cm-1": 29, "speed_km_per_s": 4.1, "lifetime_ps": 45, "percent_of_heat": 5.2}, {"branch": 2, "at": "q = (1/9, 0, 1/5)", "equivalent_wavevectors": 8, "frequency_cm-1": 38, "speed_km_per_s": 3.7, "lifetime_ps": 17, "percent_of_heat": 3.2}, {"branch": 3, "at": "q = (1/9, 0, 0)", "equivalent_wavevectors": 4, "frequency_cm-1": 44, "speed_km_per_s": 6.5, "lifetime_ps": 8.2, "percent_of_heat": 2.4}, {"branch": 3, "at": "q = (0, 0, 1/5)", "equivalent_wavevectors": 2, "frequency_cm-1": 57, "speed_km_per_s": 6.3, "lifetime_ps": 13, "percent_of_heat": 2.3}, {"branch": 4, "at": "q = (1/9, 1/9, 0)", "equivalent_wavevectors": 4, "frequency_cm-1": 65, "speed_km_per_s": 6.2, "lifetime_ps": 7.0, "percent_of_heat": 1.6}, {"branch": 3, "at": "q = (1/9, 0, 1/5)", "equivalent_wavevectors": 8, "frequency_cm-1": 67, "speed_km_per_s": 5.8, "lifetime_ps": 3.5, "percent_of_heat": 1.6}, {"branch": 1, "at": "q = (1/9, 0, 1/5)", "equivalent_wavevectors": 8, "frequency_cm-1": 37, "speed_km_per_s": 3.4, "lifetime_ps": 9.0, "percent_of_heat": 1.4}, {"branch": 1, "at": "q = (0, 0, 1/5)", "equivalent_wavevectors": 2, "frequency_cm-1": 26, "speed_km_per_s": 3.3, "lifetime_ps": 24, "percent_of_heat": 1.2}], "heat_capacity_weighted_anharmonic_linewidth_percent_of_frequency": 2.8, "cubic_forces_at_classical_thermal_displacements_percent_of_harmonic": 14, "four_phonon_percent_of_heat_carrying_phonons_scattering": 13, "tunnelling_percent_of_conductivity": 10}, "structure": {"cell": {"a": 5.59, "c": 8.038}, "sites": [["Sr", "4d", 0, 0.5, 0.25], ["Ru", "2a", 0, 0, 0], ["Nb", "2b", 0, 0, 0.5], ["O", "4e", 0, 0, 0.2535], ["O", "8h", 0.2185, 0.2851, 0]], "relaxed_in": "r²SCAN", "starting_structure": "a calculated one, made by putting other elements into a structure from the Materials Project or the Crystallography Open Database and relaxing it with the learned potential PET-OMat"}, "ground_state": {"method": "r²SCAN", "program": "dft", "energy_above_hull_meV_per_atom": 7, "magnetic_order": "ferromagnetic"}, "notes_on_the_results": {"notes": ["The conductivity would be 16% higher without four-phonon scattering, and 3% lower in the relaxation-time approximation.", "Our own correction for the longest sound waves, which phono3py's mesh samples poorly, gives 9% of the conductivity.", "The grains' walls are taken to scatter every phonon. The conductivity in grains includes 0.46 W/(m K) of tunnelling, which was calculated again with the walls' scattering added to the modes' widths. The values by axis within one grain include tunnelling.", "Tunnelling isn't calculated again for the mean values without four-phonon scattering and with one isotope of each element, but is held at 0.46 W/(m K).", "By the fitted force constants, the lowest optical mode at Γ is 47 cm⁻¹, with 95% of its kinetic energy on O (51% on O1 and 44% on O2); and the lowest mode of the waves that double the cell, at q = (1/2, 1/2, 0), is 39 cm⁻¹, with 74% of its kinetic energy on O (38% on O2 and 37% on O1) and 26% on Sr. Under 40 cm⁻¹ the fit can be off by tens of cm⁻¹, and can hide a weak instability. A mode can be low because its atoms are heavy, so these shares needn't show which atom is held most loosely. But a separate calculation by frozen waves gave 30 cm⁻¹ for the lowest optical mode at Γ and 482i cm⁻¹ for the lowest mode of the waves that double the cell. So at least one of the two calculations is off there, and the conductivity may be too.", "The fitted force constants give no imaginary phonon.", "Its harmonic spectrum, by frozen waves, has a mode of 482i cm⁻¹ at q = (1/2, 1/2, 0), so the crystal may distort at 0 K, and all of this is for the undistorted structure. r²SCAN can invent an imaginary mode in a magnetic metal: in our test it gave a stable ferromagnet (hcp Co) a large one, in two programs. In those waves only one wavevector has an imaginary mode, as in that test, so it may well be invented, and the same error may be in the other modes.", "The remaining notes are on the crystal's structure and ground state.", "The Ru ions lie on a symmetry axis and, by a rough count from the net moment, may have their d level partly filled. Uniform strains that split it led to no clearly lower state, but no run started from a Jahn–Teller distortion that alternates from ion to ion. So r²SCAN could have missed a gap that needs such a distortion, or an order of the orbitals or charges.", "The ground state leaves out spin–orbit coupling, which is strong on Ru, and can change or remove the moments, and with them the order and any gap."]}, "run_times": {"this_property": ["Drawing of randomly displaced supercells: 2 s on 4 vCPUs (AMD EPYC).", "r²SCAN single point, 132 runs (spin-polarised): from 17 s (30 atoms, 50 k-points) to 7.5 min (50 atoms, 50 k-points) on 16 vCPUs, summing to 2.7 h.", "phono3py and FourPhonon, phonon Boltzmann transport with three-phonon scattering and randomly sampled four-phonon processes, after a fit of force constants to given forces (10 atoms, 810 three-phonon q-points): 3.6 min on 16 vCPUs (AMD EPYC).", "Together these used 44 vCPU-hours."]}}